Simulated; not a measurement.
{"formula": "Ga2Te3", "space_group": "Cm", "property": "orbital make-up of the electronic states", "method": {"name": "r²SCAN+rVV10, with Löwdin's projections of the states", "program": "our DFT code", "known_error": "In our tests on 61 crystals, our DFT code and VASP agreed within 0.05 eV on a centre and 1 point on a share nine times in ten, but another choice of orbitals often changes a share by 10 to 60% of itself, and typically moves a centre by 0.1 eV, or by 0.3 for an early metal's d and 0.7 for a metal's p."}, "notes": ["Our DFT code projects the states on free atoms' orbitals, made orthogonal by Löwdin's method, and our own script averages over energy, so counts and shares are approximate.", "A shell's centre is the mean energy of the middle 80% of its filled states, over all its element's atoms, and its marks are the means around their 10% and 90% points. Its count includes its share of the bonds, so a formally empty shell has one too.", "Energies are from the Fermi level, and states are counted down to −17 eV. A shell may have gaps between its marks, so its centre is a mean and needn't be a level. Weight in a distant band can pull a mark far out, and the centre too.", "Densities of states are of both spins, and are converged to about 5%, except beside narrow peaks and in dips. Those at the Fermi level are averaged over about 0.1 eV, so beside a steep edge they take in its tail.", "The rest of the states lies in shells that aren't named, such as most elements' outer s, or in no orbital, as between the atoms.", "These states are calculated without spin–orbit coupling, which would split Te 5p."], "structure": {"cell": {"a": 13.858, "b": 3.944, "c": 11.491, "beta": 95.86}, "sites": [["Ga", "2a", 0, 0, 0], ["Ga", "2a", 0.0149, 0, 0.3374], ["Ga", "2a", 0.2443, 0, 0.8365], ["Ga", "2a", 0.7577, 0, 0.512], ["Te", "2a", 0.0582, 0, 0.7927], ["Te", "2a", 0.333, 0, 0.6437], ["Te", "2a", 0.558, 0, 0.1444], ["Te", "2a", 0.5676, 0, 0.4931], ["Te", "2a", 0.8048, 0, 0.9754], ["Te", "2a", 0.8229, 0, 0.31]], "relaxed_in": "r²SCAN+rVV10", "starting_structure": "a calculated one from the Alexandria database"}, "values": {"filled_shells": {"Ga 4s": {"electrons_per_atom": 1.2, "centre_eV": -6.99, "lower_mark_eV": -12.1, "upper_mark_eV": -3.3}, "Ga 4p": {"electrons_per_atom": 1.9, "centre_eV": null, "lower_mark_eV": null, "upper_mark_eV": -1.5}, "Te 5s": {"electrons_per_atom": 1.7, "centre_eV": -11.16, "lower_mark_eV": -12.5, "upper_mark_eV": -6.2}, "Te 5p": {"electrons_per_atom": 4.2, "centre_eV": -2.71, "lower_mark_eV": -5.9, "upper_mark_eV": -0.9}}, "states_at_the_fermi_level_per_eV_per_atom": 0.24, "mean_states_per_eV_per_atom_in_ranges_from_the_fermi_level": {"−1.5 to 0 eV": 0.48, "−0.3 to 0 eV": 0.25, "0 to 0.3 eV": 0.22, "0 to 1.5 eV": 0.17}, "shares_at_the_fermi_level_percent": {"Te 5p": 78, "Ga 4p": 11, "Ga 4s": 9, "Te 5s": 1, "the rest": 2}, "states_at_the_fermi_level_per_eV_per_atom_of_its_element": {"Ga 4s": 0.052, "Ga 4p": 0.066, "Te 5s": 0.003, "Te 5p": 0.31}}, "ground_state": {"method": "r²SCAN+rVV10", "program": "our DFT code", "energy_above_hull_meV_per_atom": 95, "magnetic_order": "none"}, "notes_on_the_results": {"notes": ["Part of Ga 4p lies far down, among the s bands, which pull its lower mark down to −11.6 eV, and can pull its centre too, which comes out at −4.89 eV, so neither is given as a value.", "Within 1.5 eV of the Fermi level the density of states, per eV and atom and averaged over about 0.1 eV, is highest (0.81) at the lower end of that range. Within 1.5 eV of the Fermi level it is lowest (0.076) at +0.55 eV.", "The remaining notes are on the crystal's structure and ground state.", "The crystal lies 95 meV per atom above another structure of this formula, one from the Materials Project in space group Cc."]}, "run_times": {"this_property": ["Our DFT code, r²SCAN+rVV10 single point with density of states (10 atoms, 243 k-points, 1,734-point k-mesh for the density of states): 2.8 min on 16 vCPUs (AMD EPYC)."]}}